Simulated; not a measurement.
{"material": "amorphous Sc₀.₇Si₀.₃O₁.₄₁N₀.₁₆ on Ge", "family": "amorphous insulators on silicon, germanium and other cubic channels", "design": {"channel": "Ge", "host": "Sc", "guest": "Si", "share": 0.3, "nitrogen": 0.1}, "what": "one periodic stack of amorphous Sc₀.₇Si₀.₃O₁.₄₁N₀.₁₆ and Ge(001), with two interfaces", "formula": "Sc38Ge88N10O90Si16", "method": "A stack is periodic, with two abrupt interfaces on Ge(001), and has no native oxide, interlayer, hydrogen or fixed charge. The insulator has just enough extra anions to take the electrons of the faces' cut bonds. The insulator was melted and quenched between the faces by the learned potential PET-MAD, with every mass set to 25 u, under restraints that keep the channel whole, its back bonds free of anions, the anions apart and the film unpolarised. Then r²SCAN relaxed it for up to about eight steps at one k-point, with the channel's inner planes held, and lined up the two sides by the potentials at their atoms. The insulator's edges are medians over 6 cells of the glass alone, which PET-MAD quenched and r²SCAN relaxed. They are from PBE0 with 1/ε∞ of exact exchange, in one snapshot of PET-MAD's zero-point and 300 K vibrations. The channel's edges are HSE06's at r²SCAN's lattice, with the valence edge raised as spin–orbit coupling raises r²SCAN's. The code is our DFT code, but for the channel's lattice and spin–orbit shift and the glass's ε∞, which are VASP's.", "check_against_measurements": {"summary": "This method failed its check, against internal photoemission from one group on 12 channels and photoemission from seven groups on silicon. Between channels, a change in the insulator's conduction edge over the channel's valence edge was 0.68 eV off (root mean square), where 0.5 was allowed and predicting no change gives 0.70. A change of insulator was 0.69 eV off for electrons, against 0.64, and 0.87 for holes, against 0.92. Without silica, both were about twice as far off as predicting no change. Against internal photoemission, the conduction edges of insulators other than silica lay 0.5 eV too low on silicon, on average, and 0.5 eV too high on germanium. Barriers for holes were 0.7 eV too high on average, and Al₂O₃'s and HfO₂'s on silicon 0.9 to 2.3 eV too high. Nine of the alloy channels weren't compared, SiGe among them. The channel's gap, which the barrier for electrons subtracts, is unchecked, as are the density, the permittivity and the bonds.", "properties": {}}, "caveats": ["The potential feels no long-range field, and it sets where the ions near the interface end up, and so the interface's dipole. Melting eight pairs again in r²SCAN moved their mean barriers by up to 0.7 eV, and the standard errors leave that out.", "A stack has a gap if r²SCAN gives it over 0.3 eV at its one k-point. The others are averaged in, and the mean is unsound if they are the majority.", "By our own rule, a cell is partly crystallised if its cations' strongest Bragg peak is over half a perfect crystal's. Glassy ones have 0.15 to 0.4 of it, and some lie between.", "The hybrid's gaps of these glasses can miss those of real films by about 2 eV either way. Silica's is 9.9 eV against a measured 8.9 (Afanas'ev and Stesmans, 2000)."], "this_stack": {"electron_barrier_ev": 2.164, "hole_barrier_ev": 3.113, "r2scan_gap_at_one_k_point_ev": 0.455}, "mean_of_all_stacks": {"electron_barrier_ev": 2.666, "hole_barrier_ev": 2.61, "percent_with_a_gap": 70.0}, "partly_crystallised": false, "strongest_bragg_peak_of_the_cations": 0.297, "mean_atom_of_the_channel_faces": {"bonds_to_insulator_anions": 1.938, "bonds_to_insulator_cations": 0.125, "bonds_along_the_face": 0.0, "share_with_under_four_bonds": 0.062}, "largest_force_left_ev_angstrom": 0.035, "quench_ps": 13.8, "structure_from_learned_potential": {"lattice_angstrom": [[11.361, 0.0, 0.0], [0.0, 11.361, 0.0], [0.0, 0.0, 32.867]], "sites_fractional": [["Ge", 0.9973, 0.9813, 0.4353], ["Ge", 0.2634, 0.2802, 0.4279], ["Ge", 0.9335, 0.4707, 0.444], ["Ge", 0.2378, 0.7483, 0.4338], ["Ge", 0.5419, 0.0588, 0.4313], ["Ge", 0.7549, 0.2589, 0.4307], ["Ge", 0.4835, 0.5158, 0.4397], ["Ge", 0.7789, 0.7806, 0.4431], ["Ge", 0.1074, 0.3976, 0.3948], ["Ge", 0.3838, 0.138, 0.3866], ["Ge", 0.1174, 0.8695, 0.3878], ["Ge", 0.3783, 0.6427, 0.3897], ["Ge", 0.6217, 0.3876, 0.3925], ["Ge", 0.8823, 0.1255, 0.3914], ["Ge", 0.6362, 0.8892, 0.3951], ["Ge", 0.867, 0.6254, 0.3941], ["Ge", 0.006, 0.2539, 0.3485], ["Ge", 0.2507, 0.0007, 0.3475], ["Ge", 0.9947, 0.7428, 0.3466], ["Ge", 0.2504, 0.5055, 0.3485], ["Ge", 0.5051, 0.2626, 0.3448], ["Ge", 0.7574, 0.0034, 0.3472], ["Ge", 0.511, 0.7602, 0.3482], ["Ge", 0.747, 0.5057, 0.3475], ["Ge", 0.125, 0.125, 0.3025], ["Ge", 0.375, 0.375, 0.3025], ["Ge", 0.125, 0.625, 0.3025], ["Ge", 0.375, 0.875, 0.3025], ["Ge", 0.625, 0.125, 0.3025], ["Ge", 0.875, 0.375, 0.3025], ["Ge", 0.625, 0.625, 0.3025], ["Ge", 0.875, 0.875, 0.3025], ["Ge", 0.0, 0.0, 0.2592], ["Ge", 0.25, 0.25, 0.2592], ["Ge", 0.0, 0.5, 0.2592], ["Ge", 0.25, 0.75, 0.2592], ["Ge", 0.5, 0.0, 0.2592], ["Ge", 0.75, 0.25, 0.2592], ["Ge", 0.5, 0.5, 0.2592], ["Ge", 0.75, 0.75, 0.2592], ["Ge", 0.125, 0.375, 0.216], ["Ge", 0.375, 0.125, 0.216], ["Ge", 0.125, 0.875, 0.216], ["Ge", 0.375, 0.625, 0.216], ["Ge", 0.625, 0.375, 0.216], ["Ge", 0.875, 0.125, 0.216], ["Ge", 0.625, 0.875, 0.216], ["Ge", 0.875, 0.625, 0.216], ["Ge", 0.0, 0.25, 0.1728], ["Ge", 0.25, 0.0, 0.1728], ["Ge", 0.0, 0.75, 0.1728], ["Ge", 0.25, 0.5, 0.1728], ["Ge", 0.5, 0.25, 0.1728], ["Ge", 0.75, 0.0, 0.1728], ["Ge", 0.5, 0.75, 0.1728], ["Ge", 0.75, 0.5, 0.1728], ["Ge", 0.125, 0.125, 0.1296], ["Ge", 0.375, 0.375, 0.1296], ["Ge", 0.125, 0.625, 0.1296], ["Ge", 0.375, 0.875, 0.1296], ["Ge", 0.625, 0.125, 0.1296], ["Ge", 0.875, 0.375, 0.1296], ["Ge", 0.625, 0.625, 0.1296], ["Ge", 0.875, 0.875, 0.1296], ["Ge", 0.0053, 0.9927, 0.0837], ["Ge", 0.2535, 0.2423, 0.086], ["Ge", 0.0049, 0.5, 0.0881], ["Ge", 0.2639, 0.7402, 0.086], ["Ge", 0.5064, 0.9934, 0.0838], ["Ge", 0.7537, 0.2417, 0.0857], ["Ge", 0.5076, 0.4912, 0.0881], ["Ge", 0.7624, 0.7473, 0.0846], ["Ge", 0.1299, 0.3771, 0.0467], ["Ge", 0.3815, 0.1218, 0.0412], ["Ge", 0.1377, 0.857, 0.0421], ["Ge", 0.394, 0.6119, 0.0431], ["Ge", 0.6248, 0.3645, 0.0437], ["Ge", 0.8812, 0.124, 0.0396], ["Ge", 0.6373, 0.8656, 0.0394], ["Ge", 0.9045, 0.6301, 0.0409], ["Ge", 0.976, 0.2923, 0.0023], ["Ge", 0.2434, 0.9995, 0.0003], ["Ge", 0.0816, 0.6982, 0.9902], ["Ge", 0.2649, 0.4834, 0.0022], ["Ge", 0.4658, 0.2807, 0.9981], ["Ge", 0.7506, 0.0058, 0.996], ["Ge", 0.5591, 0.693, 0.9999], ["Ge", 0.7666, 0.4927, 0.0103], ["Sc", 0.0446, 0.2948, 0.7217], ["O", 0.0285, 0.7987, 0.633], ["Si", 0.2577, 0.9779, 0.5834], ["O", 0.2953, 0.6383, 0.5731], ["O", 0.5067, 0.2125, 0.9512], ["Sc", 0.7078, 0.9212, 0.6884], ["O", 0.8596, 0.2634, 0.8784], ["O", 0.401, 0.8522, 0.7405], ["Sc", 0.5488, 0.8016, 0.7831], ["Sc", 0.9223, 0.3915, 0.9108], ["O", 0.5932, 0.9726, 0.5619], ["Sc", 0.4948, 0.7532, 0.8993], ["O", 0.2611, 0.6324, 0.721], ["Sc", 0.2097, 0.5663, 0.905], ["Si", 0.7591, 0.0398, 0.7647], ["O", 0.0227, 0.7942, 0.7941], ["O", 0.9558, 0.1337, 0.6198], ["O", 0.7658, 0.3373, 0.5908], ["Sc", 0.3677, 0.0032, 0.8648], ["O", 0.5425, 0.8895, 0.6645], ["O", 0.5064, 0.5673, 0.6], ["O", 0.7246, 0.7523, 0.6764], ["O", 0.6624, 0.7517, 0.5879], ["O", 0.2611, 0.4741, 0.5202], ["O", 0.2845, 0.8275, 0.4789], ["Sc", 0.5785, 0.7106, 0.6415], ["Sc", 0.788, 0.2061, 0.6309], ["O", 0.6866, 0.1225, 0.8687], ["O", 0.2248, 0.2788, 0.7419], ["Sc", 0.2529, 0.135, 0.7055], ["O", 0.8767, 0.9092, 0.8693], ["O", 0.4888, 0.5881, 0.4901], ["O", 0.2883, 0.9282, 0.9542], ["O", 0.9586, 0.6664, 0.6971], ["Si", 0.0362, 0.8014, 0.583], ["O", 0.011, 0.0683, 0.9169], ["O", 0.6665, 0.6949, 0.9011], ["N", 0.8397, 0.3563, 0.4623], ["Sc", 0.1888, 0.7985, 0.824], ["O", 0.7275, 0.1638, 0.786], ["Sc", 0.7966, 0.5894, 0.6851], ["O", 0.1581, 0.2666, 0.6679], ["O", 0.9087, 0.3212, 0.7621], ["N", 0.3527, 0.3744, 0.9749], ["O", 0.1082, 0.0288, 0.468], ["O", 0.8791, 0.9779, 0.7822], ["O", 0.9992, 0.4112, 0.592], ["Sc", 0.8469, 0.0756, 0.8947], ["Sc", 0.0919, 0.6201, 0.7401], ["Sc", 0.6212, 0.4285, 0.6256], ["N", 0.4067, 0.893, 0.8164], ["Si", 0.3261, 0.3591, 0.5016], ["O", 0.6896, 0.7413, 0.8143], ["Sc", 0.5759, 0.0846, 0.9123], ["O", 0.9707, 0.5681, 0.4836], ["Si", 0.4593, 0.9247, 0.5569], ["O", 0.1369, 0.1056, 0.9844], ["Sc", 0.9383, 0.0748, 0.6772], ["Sc", 0.7165, 0.2737, 0.8395], ["Si", 0.0024, 0.7925, 0.6806], ["O", 0.9676, 0.5435, 0.7784], ["Sc", 0.3666, 0.2801, 0.9141], ["O", 0.6082, 0.5491, 0.6722], ["O", 0.2167, 0.6212, 0.4632], ["O", 0.9205, 0.8998, 0.6977], ["O", 0.4677, 0.3169, 0.6185], ["Sc", 0.9583, 0.7801, 0.899], ["O", 0.763, 0.0095, 0.6369], ["N", 0.3814, 0.9058, 0.6039], ["O", 0.8898, 0.2498, 0.6832], ["N", 0.6773, 0.5931, 0.9781], ["N", 0.3439, 0.0232, 0.5429], ["Sc", 0.0257, 0.5841, 0.8353], ["O", 0.4035, 0.2389, 0.6926], ["O", 0.6634, 0.9317, 0.757], ["Si", 0.3683, 0.5987, 0.6135], ["Sc", 0.7006, 0.5876, 0.8496], ["O", 0.4935, 0.7485, 0.9572], ["O", 0.8992, 0.8738, 0.4603], ["O", 0.1091, 0.7014, 0.8712], ["O", 0.4455, 0.0179, 0.469], ["O", 0.3666, 0.0891, 0.7589], ["O", 0.3991, 0.4277, 0.8075], ["O", 0.8667, 0.3963, 0.9799], ["Sc", 0.1694, 0.4924, 0.5741], ["O", 0.6482, 0.1575, 0.4537], ["O", 0.0611, 0.4759, 0.8833], ["O", 0.4665, 0.7938, 0.5342], ["O", 0.1451, 0.8925, 0.5741], ["N", 0.6449, 0.2755, 0.6664], ["O", 0.0706, 0.0899, 0.7186], ["O", 0.7386, 0.7258, 0.4946], ["Si", 0.86, 0.4505, 0.5902], ["Sc", 0.3228, 0.6609, 0.5101], ["Sc", 0.2798, 0.0073, 0.4843], ["O", 0.5852, 0.3983, 0.8571], ["Si", 0.46, 0.4674, 0.8509], ["O", 0.2037, 0.9342, 0.7788], ["N", 0.1701, 0.5769, 0.9686], ["O", 0.5138, 0.6371, 0.7616], ["Sc", 0.3053, 0.7856, 0.6955], ["O", 0.4848, 0.101, 0.6365], ["O", 0.8696, 0.7052, 0.9434], ["Si", 0.5048, 0.2321, 0.6572], ["O", 0.2121, 0.9102, 0.8785], ["O", 0.2175, 0.3196, 0.5782], ["Si", 0.8561, 0.453, 0.7728], ["O", 0.3777, 0.3944, 0.4541], ["O", 0.498, 0.6074, 0.8526], ["O", 0.8203, 0.5432, 0.5554], ["O", 0.7876, 0.5101, 0.9078], ["N", 0.7362, 0.0385, 0.9453], ["Sc", 0.6019, 0.6825, 0.5332], ["O", 0.3219, 0.9756, 0.6782], ["O", 0.3931, 0.6956, 0.6499], ["O", 0.7905, 0.449, 0.8177], ["O", 0.0976, 0.799, 0.9433], ["O", 0.8086, 0.5076, 0.6327], ["O", 0.2193, 0.1897, 0.9135], ["Sc", 0.5777, 0.4923, 0.7306], ["O", 0.3553, 0.4483, 0.8864], ["Sc", 0.3615, 0.2197, 0.5776], ["O", 0.3076, 0.7238, 0.9097], ["O", 0.1222, 0.814, 0.7079], ["O", 0.0553, 0.6698, 0.564], ["O", 0.1963, 0.6297, 0.7997], ["Sc", 0.8489, 0.8214, 0.8178], ["O", 0.2445, 0.2495, 0.4822], ["Si", 0.1037, 0.1529, 0.938], ["O", 0.8825, 0.6732, 0.8534], ["Sc", 0.2558, 0.4182, 0.6896], ["Sc", 0.7425, 0.9076, 0.5852], ["Sc", 0.4086, 0.2891, 0.7583], ["O", 0.7798, 0.0788, 0.7167], ["O", 0.9067, 0.8393, 0.5652], ["O", 0.0988, 0.4616, 0.713], ["Sc", 0.0956, 0.2389, 0.6124], ["O", 0.437, 0.1588, 0.8766], ["O", 0.4228, 0.3034, 0.5307], ["Si", 0.349, 0.9522, 0.7729], ["Si", 0.2265, 0.8384, 0.9216], ["Sc", 0.3521, 0.5724, 0.7709], ["O", 0.3947, 0.4485, 0.7279], ["Si", 0.4334, 0.9692, 0.6468], ["Sc", 0.7426, 0.2737, 0.726], ["N", 0.7633, 0.4809, 0.7339], ["O", 0.4919, 0.9311, 0.8979], ["O", 0.5809, 0.3223, 0.7514], ["O", 0.0297, 0.2772, 0.9503], ["Si", 0.7518, 0.6288, 0.9336], ["Sc", 0.9045, 0.6648, 0.5251], ["O", 0.2208, 0.0997, 0.6061], ["O", 0.2756, 0.5007, 0.6319], ["Sc", 0.0398, 0.933, 0.7535]]}, "structure_after_r2scan": {"lattice_angstrom": [[11.361, 0.0, 0.0], [0.0, 11.361, 0.0], [0.0, 0.0, 32.867]], "sites_fractional": [["Ge", 0.9871, 0.9818, 0.4311], ["Ge", 0.2574, 0.2804, 0.4238], ["Ge", 0.9269, 0.471, 0.4441], ["Ge", 0.2305, 0.7491, 0.4285], ["Ge", 0.5352, 0.0606, 0.4318], ["Ge", 0.7497, 0.2592, 0.4295], ["Ge", 0.4723, 0.5145, 0.4375], ["Ge", 0.7683, 0.7834, 0.4397], ["Ge", 0.1024, 0.3993, 0.394], ["Ge", 0.3814, 0.1375, 0.3858], ["Ge", 0.1093, 0.8711, 0.3849], ["Ge", 0.373, 0.6417, 0.3873], ["Ge", 0.6166, 0.3875, 0.3925], ["Ge", 0.8758, 0.129, 0.3897], ["Ge", 0.6278, 0.8928, 0.3945], ["Ge", 0.8611, 0.6249, 0.3948], ["Ge", 0.005, 0.2538, 0.3472], ["Ge", 0.2493, 0.9992, 0.3464], ["Ge", 0.9899, 0.7388, 0.3454], ["Ge", 0.2479, 0.5025, 0.3472], ["Ge", 0.5036, 0.2621, 0.3441], ["Ge", 0.7546, 0.0021, 0.3463], ["Ge", 0.5094, 0.7587, 0.3471], ["Ge", 0.7445, 0.5043, 0.3471], ["Ge", 0.125, 0.125, 0.3025], ["Ge", 0.375, 0.375, 0.3025], ["Ge", 0.125, 0.625, 0.3025], ["Ge", 0.375, 0.875, 0.3025], ["Ge", 0.625, 0.125, 0.3025], ["Ge", 0.875, 0.375, 0.3025], ["Ge", 0.625, 0.625, 0.3025], ["Ge", 0.875, 0.875, 0.3025], ["Ge", 0.0, 0.0, 0.2592], ["Ge", 0.25, 0.25, 0.2592], ["Ge", 0.0, 0.5, 0.2592], ["Ge", 0.25, 0.75, 0.2592], ["Ge", 0.5, 0.0, 0.2592], ["Ge", 0.75, 0.25, 0.2592], ["Ge", 0.5, 0.5, 0.2592], ["Ge", 0.75, 0.75, 0.2592], ["Ge", 0.125, 0.375, 0.216], ["Ge", 0.375, 0.125, 0.216], ["Ge", 0.125, 0.875, 0.216], ["Ge", 0.375, 0.625, 0.216], ["Ge", 0.625, 0.375, 0.216], ["Ge", 0.875, 0.125, 0.216], ["Ge", 0.625, 0.875, 0.216], ["Ge", 0.875, 0.625, 0.216], ["Ge", 0.0, 0.25, 0.1728], ["Ge", 0.25, 0.0, 0.1728], ["Ge", 0.0, 0.75, 0.1728], ["Ge", 0.25, 0.5, 0.1728], ["Ge", 0.5, 0.25, 0.1728], ["Ge", 0.75, 0.0, 0.1728], ["Ge", 0.5, 0.75, 0.1728], ["Ge", 0.75, 0.5, 0.1728], ["Ge", 0.125, 0.125, 0.1296], ["Ge", 0.375, 0.375, 0.1296], ["Ge", 0.125, 0.625, 0.1296], ["Ge", 0.375, 0.875, 0.1296], ["Ge", 0.625, 0.125, 0.1296], ["Ge", 0.875, 0.375, 0.1296], ["Ge", 0.625, 0.625, 0.1296], ["Ge", 0.875, 0.875, 0.1296], ["Ge", 0.0024, 0.9944, 0.0832], ["Ge", 0.2492, 0.2429, 0.0853], ["Ge", 0.003, 0.501, 0.0877], ["Ge", 0.2603, 0.7433, 0.0857], ["Ge", 0.5019, 0.996, 0.0835], ["Ge", 0.7495, 0.2435, 0.0856], ["Ge", 0.5038, 0.4921, 0.088], ["Ge", 0.7599, 0.7498, 0.0846], ["Ge", 0.1247, 0.377, 0.045], ["Ge", 0.373, 0.1209, 0.0389], ["Ge", 0.132, 0.8575, 0.0406], ["Ge", 0.3834, 0.6091, 0.0433], ["Ge", 0.6148, 0.3608, 0.043], ["Ge", 0.8751, 0.1254, 0.0388], ["Ge", 0.6291, 0.8637, 0.0395], ["Ge", 0.8941, 0.6267, 0.0406], ["Ge", 0.9641, 0.2971, 0.0015], ["Ge", 0.2301, 0.0012, 0.9972], ["Ge", 0.0684, 0.6955, 0.991], ["Ge", 0.2577, 0.4825, 0.9999], ["Ge", 0.455, 0.2793, 0.9954], ["Ge", 0.7405, 0.0063, 0.9963], ["Ge", 0.543, 0.6933, 0.001], ["Ge", 0.751, 0.4944, 0.0109], ["Sc", 0.0016, 0.2947, 0.7194], ["O", 0.9902, 0.8069, 0.6326], ["Si", 0.2241, 0.9777, 0.5795], ["O", 0.2621, 0.6384, 0.5684], ["O", 0.493, 0.2065, 0.9488], ["Sc", 0.6677, 0.9227, 0.6875], ["O", 0.8228, 0.2652, 0.8783], ["O", 0.3506, 0.8491, 0.7381], ["Sc", 0.5101, 0.8046, 0.7814], ["Sc", 0.8917, 0.3893, 0.9115], ["O", 0.5612, 0.9729, 0.5606], ["Sc", 0.4686, 0.7412, 0.9018], ["O", 0.2141, 0.6263, 0.7153], ["Sc", 0.1777, 0.5635, 0.9041], ["Si", 0.7147, 0.0425, 0.7634], ["O", 0.9822, 0.8008, 0.7932], ["O", 0.9175, 0.1386, 0.6176], ["O", 0.725, 0.3412, 0.5877], ["Sc", 0.3407, 0.9918, 0.8656], ["O", 0.5043, 0.8924, 0.6621], ["O", 0.4683, 0.5676, 0.5985], ["O", 0.6845, 0.7542, 0.6742], ["O", 0.63, 0.7528, 0.5865], ["O", 0.2381, 0.4732, 0.5155], ["O", 0.279, 0.8291, 0.4728], ["Sc", 0.5398, 0.7128, 0.639], ["Sc", 0.7505, 0.2105, 0.6279], ["O", 0.663, 0.1102, 0.8679], ["O", 0.1837, 0.2822, 0.7377], ["Sc", 0.2116, 0.1373, 0.7017], ["O", 0.8543, 0.9108, 0.8702], ["O", 0.4749, 0.5883, 0.4875], ["O", 0.2668, 0.9297, 0.9495], ["O", 0.9171, 0.6685, 0.6949], ["Si", 1.0, 0.8045, 0.5826], ["O", 0.9948, 0.0791, 0.9131], ["O", 0.644, 0.698, 0.902], ["N", 0.8354, 0.3545, 0.4616], ["Sc", 0.1469, 0.8007, 0.8218], ["O", 0.6808, 0.1651, 0.785], ["Sc", 0.7557, 0.5903, 0.6826], ["O", 0.1182, 0.2718, 0.664], ["O", 0.8653, 0.3218, 0.7605], ["N", 0.348, 0.3775, 0.9712], ["O", 0.0973, 0.0287, 0.4642], ["O", 0.8344, 0.9806, 0.7812], ["O", 0.9583, 0.4138, 0.5872], ["Sc", 0.8264, 0.0791, 0.8946], ["Sc", 0.047, 0.6187, 0.7383], ["Sc", 0.5816, 0.4311, 0.6232], ["N", 0.3704, 0.8966, 0.8128], ["Si", 0.3061, 0.3584, 0.4984], ["O", 0.6544, 0.7488, 0.8132], ["Sc", 0.5535, 0.0692, 0.9117], ["O", 0.9602, 0.5628, 0.486], ["Si", 0.4283, 0.9229, 0.5543], ["O", 0.1226, 0.1063, 0.9813], ["Sc", 0.8952, 0.0752, 0.6744], ["Sc", 0.6738, 0.2658, 0.8411], ["Si", 0.9612, 0.796, 0.68], ["O", 0.923, 0.5432, 0.7784], ["Sc", 0.3605, 0.2804, 0.9101], ["O", 0.5701, 0.5506, 0.6704], ["O", 0.2031, 0.6242, 0.4587], ["O", 0.8778, 0.9013, 0.6974], ["O", 0.4273, 0.3202, 0.6173], ["Sc", 0.9329, 0.778, 0.899], ["O", 0.7286, 0.0118, 0.6364], ["N", 0.3472, 0.9064, 0.6006], ["O", 0.8482, 0.2504, 0.681], ["N", 0.6572, 0.5908, 0.9782], ["N", 0.3118, 0.0178, 0.539], ["Sc", 0.9917, 0.581, 0.8345], ["O", 0.3664, 0.236, 0.6905], ["O", 0.619, 0.935, 0.754], ["Si", 0.3295, 0.6006, 0.6102], ["Sc", 0.6765, 0.6, 0.8487], ["O", 0.4668, 0.745, 0.9595], ["O", 0.8889, 0.8752, 0.456], ["O", 0.0779, 0.6975, 0.8691], ["O", 0.4409, 0.0214, 0.4703], ["O", 0.322, 0.0889, 0.7547], ["O", 0.3645, 0.436, 0.8042], ["O", 0.8512, 0.399, 0.9795], ["Sc", 0.1355, 0.4936, 0.5677], ["O", 0.6467, 0.1549, 0.4527], ["O", 0.0251, 0.476, 0.8824], ["O", 0.4423, 0.7909, 0.5322], ["O", 0.1096, 0.8928, 0.5724], ["N", 0.6066, 0.2759, 0.6635], ["O", 0.0302, 0.0919, 0.7154], ["O", 0.7215, 0.73, 0.4912], ["Si", 0.8195, 0.4545, 0.5866], ["Sc", 0.3058, 0.6622, 0.5062], ["Sc", 0.269, 0.0078, 0.479], ["O", 0.519, 0.3586, 0.8604], ["Si", 0.4234, 0.4611, 0.8493], ["O", 0.1612, 0.9384, 0.7778], ["N", 0.1556, 0.5753, 0.968], ["O", 0.4711, 0.6411, 0.7594], ["Sc", 0.2599, 0.7858, 0.6921], ["O", 0.4442, 0.1029, 0.6331], ["O", 0.8492, 0.696, 0.9423], ["Si", 0.4661, 0.2327, 0.655], ["O", 0.1793, 0.9037, 0.8765], ["O", 0.1812, 0.3222, 0.5739], ["Si", 0.8112, 0.4526, 0.772], ["O", 0.3672, 0.3933, 0.4521], ["O", 0.4844, 0.5919, 0.8535], ["O", 0.7781, 0.548, 0.5516], ["O", 0.7565, 0.5076, 0.9059], ["N", 0.7187, 0.0364, 0.9455], ["Sc", 0.5846, 0.6838, 0.5299], ["O", 0.2803, 0.9753, 0.6742], ["O", 0.3523, 0.6979, 0.6466], ["O", 0.7382, 0.4486, 0.8157], ["O", 0.0751, 0.7942, 0.9427], ["O", 0.7695, 0.5118, 0.6294], ["O", 0.2051, 0.1986, 0.9117], ["Sc", 0.5371, 0.495, 0.7288], ["O", 0.3143, 0.4527, 0.8832], ["Sc", 0.3258, 0.2215, 0.5761], ["O", 0.2807, 0.7204, 0.9074], ["O", 0.0801, 0.8171, 0.7077], ["O", 0.0189, 0.6718, 0.5648], ["O", 0.1537, 0.6326, 0.7952], ["Sc", 0.8148, 0.8293, 0.8188], ["O", 0.2302, 0.2481, 0.4773], ["Si", 0.0893, 0.1594, 0.9357], ["O", 0.8504, 0.6764, 0.8522], ["Sc", 0.2093, 0.4279, 0.6867], ["Sc", 0.7089, 0.9091, 0.5845], ["Sc", 0.367, 0.2901, 0.7542], ["O", 0.7391, 0.0819, 0.7158], ["O", 0.8723, 0.8422, 0.5638], ["O", 0.0501, 0.462, 0.7107], ["Sc", 0.0586, 0.2415, 0.6081], ["O", 0.4157, 0.1404, 0.8772], ["O", 0.3959, 0.302, 0.53], ["Si", 0.3058, 0.9535, 0.7704], ["Si", 0.2003, 0.8349, 0.9199], ["Sc", 0.3098, 0.5748, 0.7667], ["O", 0.3526, 0.4501, 0.7243], ["Si", 0.3945, 0.9701, 0.6438], ["Sc", 0.7006, 0.2746, 0.7241], ["N", 0.7224, 0.4823, 0.7319], ["O", 0.4706, 0.9154, 0.8951], ["O", 0.5381, 0.3237, 0.7472], ["O", 0.0131, 0.2814, 0.9491], ["Si", 0.7277, 0.6251, 0.9334], ["Sc", 0.8787, 0.6635, 0.523], ["O", 0.1853, 0.1019, 0.6009], ["O", 0.2349, 0.5035, 0.6277], ["Sc", 0.998, 0.9388, 0.7524]]}, "definitions": "The barrier for holes is the channel's valence edge less the insulator's, and that for electrons is the insulator's conduction edge less the channel's. By our own rule, the glass's valence edge passes over one filled level for every 20 anions, which in oxides usually puts it 0.2 to 0.7 eV under the highest, and with nitrogen can put it further. Its conduction edge passes over up to as many empty levels that are spread over fewer than ten atoms.", "run_times": ["r²SCAN and HSE06 on the channel's crystal in our DFT code (8 atoms): 44 s on 16 vCPUs (Intel Xeon).", "melt, quench and vibrations of the glass with PET-MAD, 6 runs (113 atoms): 1,718 to 2,060 s each on 4 vCPUs (AMD EPYC).", "r²SCAN relaxation of the glass in our DFT code, 6 runs (113 atoms): 241 to 870 s each on 16 vCPUs (Intel Xeon).", "levels of the glass in our DFT code, once with HSE06 and twice with dielectric-dependent PBE0, 6 runs (113 atoms): 326 to 711 s each on 16 vCPUs (AMD EPYC, Intel Xeon).", "melt and quench of the insulator on the channel with PET-MAD, 10 runs (242 atoms): 646 to 1,311 s each on 16 vCPUs (AMD EPYC, Intel Xeon).", "r²SCAN relaxation of the stack in our DFT code, 10 runs (242 atoms): 276 to 660 s each on 16 vCPUs (Intel Xeon)."]}